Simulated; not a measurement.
{"formula": "CsBiGeTe3", "space_group": "P2_1/m", "property": "refractive index and optical absorption", "method": {"name": "r²SCAN with spin–orbit coupling, by independent particles, with the shift that would give HSE06's gap without the coupling, and without excitons, local fields or phonons", "program": "dft", "known_error": "In our tests it missed 15 measured gaps of compounds of Tl, Pb or Bi by 0.4 eV on average, mostly too low, and eight refractive indices were 4% too high."}, "notes": ["Each transition is smeared by 0.1 eV, which limits how well an onset is placed.", "The remaining notes are on the crystal's structure and ground state.", "The ground state's two gaps alone don't show whether spin–orbit coupling has inverted the bands.", "Without spin–orbit coupling, the gap in r²SCAN+rVV10 of a compound of Pb, Bi or Po can be far wider than the real one, as it is in PbTe and Bi₂Te₃.", "With spin–orbit coupling a gap in r²SCAN+rVV10 is usually too narrow, unless the bands are inverted, so it needn't be nearer the real one than the gap without."], "caution": "Some of these results are doubtful; see the notes after them.", "structure": {"cell": {"a": 9.616, "b": 4.301, "c": 12.33, "beta": 113.36}, "sites": [["Cs", "2e", 0.237, 0.25, 0.2874], ["Bi", "2e", 0.6287, 0.25, 0.1573], ["Ge", "2e", 0.1144, 0.25, 0.5478], ["Te", "2e", 0.1135, 0.25, 0.7646], ["Te", "2e", 0.6245, 0.25, 0.9075], ["Te", "2e", 0.6785, 0.25, 0.4274]], "relaxed_in": "r²SCAN+rVV10", "starting_structure": "a calculated one from the Alexandria database"}, "values": {"refractive_index_at_long_wavelengths": 3.56, "electronic_permittivity": 12.7, "refractive_index_at_589_nm": 3.82, "refractive_index_at_589_nm_by_polarisation": {"along b": 3.81, "at 24° from a": 3.66, "at 47° from c": 4.23}, "birefringence_at_long_wavelengths": 0.977, "birefringence_at_589_nm": 0.572, "abbe_number": null, "onset_of_direct_absorption_at_1_per_μm_eV": 1.1, "onset_above_band_gap_eV": 0.24, "onset_of_direct_absorption_at_10_per_μm_eV": 1.3, "direct_absorption_at_589_nm_per_μm": 30, "efficiency_of_an_ideal_solar_cell_0.5_μm_thick_by_direct_absorption_percent": 23.0}, "ground_state": {"method": "r²SCAN+rVV10", "program": "dft", "energy_above_hull_meV_per_atom": 21, "magnetic_order": "none"}, "notes_on_the_results": {"notes": ["Every transition is moved up by 0.26 eV, which without the coupling would make the least direct gap 1.40 eV, as in HSE06. The coupling narrows r²SCAN's least direct gap by 0.32 eV, to 0.82 eV, which the shift makes 1.08 eV. It narrows r²SCAN's band gap by 0.30 eV, and the same change turns the 1.16 eV in HSE06 into 0.86 eV.", "Some polarisation reaches 1 per μm at 1.08 eV, and at 1.30 eV all of them do, a spread of 0.22 eV. The first polarisation lies along b and the last at 29° from a, 90° apart.", "Up to 8 eV, the mean ε₂, smoothed by 0.1 eV, has a peak of 15 at 2.6 eV.", "Light of 589 nm lies above the direct gap, so the index there is the real part of a complex one, which we haven't tested and which can change fast with the wavelength. The mean index rises by 0.1716 from 656 to 486 nm, for an Abbe number of 16.4, which doesn't count, since the crystal absorbs at or near those wavelengths.", "Sunlight (AM1.5G) offers 52.1 mA/cm² above the band gap of 0.86 eV, of which a film 500 nm thick on a mirror, with no reflection at its front, absorbs 43.9 by direct transitions. With only the radiative loss of a perfect absorber with that gap, a film's efficiency would be 23.0%.", "Without the coupling, by the same functional and shift, absorption would reach 1 per μm at 1.48 eV, which is 0.32 eV above its band gap of 1.16 eV; the spread between polarisations would be 0.22 eV; at 589 nm the absorption would be 22 per μm and the index 3.78; a film's efficiency would be 23.9%."]}, "run_times": {"this_property": ["r²SCAN single point, 2 runs (12 atoms): 9 s (18 k-points) and 22 s (96 k-points) on 4 vCPUs (AMD EPYC).", "r²SCAN single point with band energies, 3 runs (12 atoms, 48 k-points): from 11 s (bands at 33 k-points) to 18 s (bands at 115 k-points) on 16 vCPUs (Intel Xeon), summing to 40 s.", "r²SCAN single point with band energies (12 atoms, 48 k-points, bands at 17 k-points): 15 s on 4 vCPUs (AMD EPYC).", "HSE06 single point with band energies (12 atoms, 48 k-points, bands at 6 k-points): 23 s on 32 vCPUs (AMD EPYC).", "r²SCAN+SOC single point with band energies (12 atoms, 40 k-points, with a search for the band edges over many further k-points): 48 s on 16 vCPUs (Intel Xeon).", "r²SCAN+SOC single point with independent-particle optics (12 atoms, 70 k-points, 560-point k-mesh for the optics, 330 bands): 12 min on 16 vCPUs (Intel Xeon).", "r²SCAN single point with independent-particle optics (12 atoms, 70 k-points, 560-point k-mesh for the optics, 165 bands): 1.8 min on 16 vCPUs (Intel Xeon).", "r²SCAN single point with independent-particle optics (12 atoms, 70 k-points, 165 bands, k·p interpolation between the k-points): 83 s on 4 vCPUs (AMD EPYC).", "Together these used 4.5 vCPU-hours."]}}